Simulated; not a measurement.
{"formula": "Cd3P2", "space_group": "P4_2/nmc", "property": "relaxed structure and ground state", "method": {"name": "SCAN", "program": "VASP 6.6.1", "in_general": "The crystal is relaxed with density functional theory in VASP, a plane-wave PAW code, using SCAN, a meta-GGA functional, with spin. DFT starts from a learned potential's guess (PET-MAD or PET-OMat) where that lies near the starting structure, and from the starting structure too where the guess goes far. A few collinear magnetic orders are tried wherever a moment survives, and the relaxation keeps the starting symmetry unless such an order lowers it. All this is at 0 K, for perfectly ordered crystals, without zero-point energy, spin–orbit coupling, a Hubbard U or long-range dispersion forces. VASP gives the energies, forces and stresses, and our own optimiser moves the atoms and the cell, with the stress corrected for the finite cutoff.", "caveats": ["This is the tetragonal Cd₃P₂, of the Zn₃P₂ type. It has also been described as cubic."]}, "structure": {"origin_choice": 2, "cell": {"a": 8.762, "c": 12.294}, "sites": [["Cd", "8g", 0.25, 0.0401, 0.1327], ["Cd", "8g", 0.25, 0.5068, 0.4002], ["Cd", "8g", 0.25, 0.5358, 0.8506], ["P", "4c", 0.75, 0.25, 0.0079], ["P", "4d", 0.25, 0.25, 0.4909], ["P", "8f", 0.0077, 0.9923, 0.25]], "relaxed_in": "SCAN", "starting_structure": "a calculated one from the Materials Project", "before_relaxation": {"space_group": "P4_2/nmc", "origin_choice": 2, "cell": {"a": 8.803, "c": 12.35}, "sites": [["Cd", "8g", 0.25, 0.0389, 0.1323], ["Cd", "8g", 0.25, 0.5069, 0.4002], ["Cd", "8g", 0.25, 0.5353, 0.8505], ["P", "4c", 0.75, 0.25, 0.0078], ["P", "4d", 0.25, 0.25, 0.4909], ["P", "8f", 0.0075, 0.9925, 0.25]]}}, "values": {"volume_Å3_per_atom": 23.6, "density_g_per_cm3": 5.62, "formation_energy_eV_per_atom": -0.114, "band_gap_eV": 0.31, "least_direct_gap_eV": 0.31, "magnetic_order": "none"}, "notes_on_the_results": {"notes": ["Relaxed Cd₃P₂: space group P4_2/nmc, 40 atoms in the primitive cell, 23.60 Å³ per atom, 5.62 g/cm³", "Neighbours: Cd1 has 4 P (1 at 2.53, 2 at 2.60 and 1 at 3.07 Å) [CdP₄ tetrahedron, uneven bonds, angles 100 to 120°]. Cd2 has 4 P (2 at 2.51 and 2 at 2.81 Å) [CdP₄ tetrahedron, uneven bonds, angles 98 to 122°]. Cd3 has 4 P (1 at 2.56, 2 at 2.60 and 1 at 3.04 Å) [CdP₄ tetrahedron, uneven bonds, angles 99 to 120°]. P1 has 6 Cd (2 at 2.51, 2 at 2.56 and 2 at 3.07 Å). P2 has 6 Cd (2 at 2.51, 2 at 2.53 and 2 at 3.04 Å). P3 has 6 Cd (4 at 2.60 and 2 at 2.81 Å). The shortest Cd–Cd distance is 3.31 Å.", "Formation energy: −0.114 eV per atom, from hcp Cd (space group P6_3/mmc) and black P (space group Cmce; measured enthalpies start from red P or else from white P, which lies higher).", "Magnetism: no moments survive from a start with parallel spins.", "Band gap (SCAN): 0.31 eV, direct, at Γ."]}, "run_times": {"this_calculation": ["The learned potential PET-MAD, first guess at the structure, which DFT may not use (40 atoms): 13 s on 4 vCPUs (AMD EPYC).", "VASP, SCAN single point, 3 runs (40 atoms): from 6.3 min (8 k-points, spin-polarised, light settings) to 16 min (32 k-points) on 16 vCPUs, summing to 34 min.", "The learned potential PET-OMat, finite-difference Hessian to precondition DFT's relaxation (40 atoms): 10 s on 4 vCPUs (AMD EPYC).", "VASP, SCAN relaxation (40 atoms, 18 k-points, 4 steps): 26 min on 16 vCPUs (Intel Xeon).", "VASP, SCAN single point with band energies (40 atoms, 36 k-points, bands at 39 k-points): 57 min on 16 vCPUs (AMD EPYC).", "Together these used 31 vCPU-hours."]}}